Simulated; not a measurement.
{"material": "amorphous SiO₂/largely crystalline HfO₂ with an oxide layer of 50% Bi and 50% Sn, at 3.6×10¹⁴ cations/cm²", "family": "thinner and thicker dipole layers between amorphous silica and largely crystalline hafnia", "design": {"dopant": "Bi", "codopant": "Sn", "share": 50, "cations": 4}, "added_cations_1e14_per_cm2": {"Bi": 1.81, "Sn": 1.81}, "method": "Learned potentials made this structure. NEP89 quenched the two films, and PET-MAD relaxed them, and then, with every mass set to 25 u, melted the middle of the stack at 5000 K, held it at 3200 K for 4.5 ps, cooled it to 1400 K in 9 ps and then to 100 K, and relaxed it. r²SCAN at 500 eV (PAW, Γ point, dipole correction) then relaxed it for up to 12 steps, towards 0.12 eV/Å. Atoms tagged 0 stayed where the potentials put them, and those tagged 2 moved as one body. The undoped stacks' and crystalline oxides' values were calculated beforehand in the DFT code, with the same PAW files. A threshold shift is the vacuum step of a blank, which is the same stack with a layer of HfO₂, less this stack's. The blank's layer has as many cations as this one. What HSE06 adds to the blank is taken from a blank with eight. No cell was tested for whether bonds still join the silica to the hafnia.", "check_against_measurements": "At this dose the method failed its check. With La, Al and Y, mean shifts from the blank were 0.165 V off, where predicting no shift gives 0.166, though the three came out in the measured order. From the stack with no layer, which wasn't the check's zero, they were 0.05 V off. The measured values were interpolated or scaled from other doses, and the other elements and quantities are unchecked at this one. No measured shift was compared for Bi. No measured shift was compared for Sn.", "limits": "There is no silicon channel, gate metal or fixed charge, and the layer was put at the interface by hand. The potentials have no explicit long-range electrostatics. PET-MAD's energies favour large dipoles more than r²SCAN's do, so it probably exaggerates differences between layers. The slab's free faces can set its gap. The melt's height is fixed by an assumed volume for each oxide, which the added thickness mostly repeats.", "note": "This is one small glass. Its step scatters from glass to glass by 0.6 to 1.2 V, depending on the layer, so only the mean of many is a prediction. A state's shares are as the DFT code divides it among the atoms, and another division would give other shares.", "zero_of_the_shifts": "The blank only adds HfO₂ to HfO₂, which should shift nothing, yet its vacuum step lies 0.21 ± 0.05 V from that of the stack with no layer, for an unknown cause. So the zero of these shifts is unsure by about that much, and those from the blank were mostly more negative than the measured ones. This layer's mean shift is negative from the blank and positive from the stack with no layer, so the calculation doesn't show which way it moves a threshold.", "threshold_shift_of_all_cells_V": {"mean": -0.192, "standard_error": 0.061, "cells": 123, "mean_from_the_stack_with_no_layer": 0.01}, "r2SCAN": {"vacuum_step_hafnia_less_silica_eV": -2.148, "slab_gap_eV": 3.495, "highest_filled_state_shares": {"O": 0.95, "Si": 0.03, "Hf": 0.02, "Sn": 0.0, "Bi": 0.0}, "lowest_empty_state_shares": {"O": 0.52, "Si": 0.05, "Hf": 0.06, "Sn": 0.32, "Bi": 0.04}, "threshold_shift_V": 0.919, "largest_force_left_eV_per_angstrom": 0.088, "dopants": {"Bi": {"effective_coordination_number": 3.77, "oxygen_bond_angstrom": 2.197, "share_of_its_oxygens_on_Si": 0.38, "share_of_its_oxygens_on_Hf": 0.75}, "Sn": {"effective_coordination_number": 4.79, "oxygen_bond_angstrom": 2.019, "share_of_its_oxygens_on_Si": 0.8, "share_of_its_oxygens_on_Hf": 0.3}}, "Si_O_Si_bridges": 41, "oxygens_on_one_Si": 15, "O_O_bonds": 0}, "structure_from_the_learned_potentials": {"cell_angstrom": [10.5, 10.5, 28.0], "elements": "O Si Si O O O Si O O O O Si O Si Si O Si Si O O O Si Si O O O O O O O O O Si O O O Si Si O O O Si O O O O Si O Si O Si O O O O Si O O Si Si O O Si Si O O Si O Si O O O Hf O O Hf O O Hf O O O Hf Hf Hf O O Hf O O Hf O O Hf O O O Hf O O O O O O Hf Hf O O O O O O O O O O O Hf Hf O O O O O O Hf Hf O O Hf O O Hf Hf Hf O O O O Hf O Hf Hf Hf Sn O Bi Sn Bi O O O O O O", "tags": "11011110011110101111101110110111100101000000001100000110011111001001000012212211222112212211122211111112211121121222122111212212221122222111122111111111111", "positions_angstrom": [[1.508, 2.591, 9.704], [1.56, 7.934, 9.44], [0.545, 3.571, 8.885], [0.433, 3.95, 18.191], [10.38, 4.632, 10.024], [7.858, 3.535, 18.584], [5.536, 0.407, 15.107], [4.433, 6.752, 5.298], [5.133, 9.379, 5.794], [9.666, 10.37, 10.663], [4.845, 5.516, 9.513], [9.827, 6.062, 10.654], [8.999, 0.398, 13.086], [8.955, 9.348, 6.935], [5.234, 9.794, 12.17], [5.259, 4.156, 5.354], [1.937, 7.217, 14.344], [10.219, 0.468, 12.06], [1.758, 7.741, 12.818], [5.275, 0.019, 10.7], [0.652, 7.687, 15.251], [8.358, 6.497, 8.189], [2.169, 9.096, 12.058], [6.294, 5.857, 12.118], [5.074, 3.536, 12.23], [4.256, 7.725, 7.736], [8.555, 6.486, 9.768], [9.243, 6.184, 12.216], [6.817, 6.023, 8.112], [3.707, 9.369, 12.452], [1.034, 10.15, 12.563], [5.406, 0.5, 13.325], [6.224, 0.098, 9.396], [9.848, 2.943, 7.911], [9.446, 10.3, 8.149], [6.371, 8.689, 12.355], [4.066, 5.213, 5.732], [1.639, 2.571, 11.333], [5.896, 3.523, 7.765], [5.955, 1.586, 5.839], [10.474, 4.151, 5.622], [6.244, 3.152, 6.219], [1.408, 8.662, 7.972], [2.59, 8.597, 5.731], [10.284, 9.016, 6.01], [8.441, 7.936, 7.509], [6.44, 4.278, 11.768], [1.732, 4.071, 11.991], [6.064, 0.06, 6.453], [7.864, 3.404, 6.032], [1.165, 8.214, 6.439], [2.559, 4.74, 5.285], [1.379, 4.453, 7.788], [7.479, 1.202, 9.502], [0.219, 1.988, 11.867], [1.242, 4.994, 6.236], [0.971, 6.608, 6.268], [2.527, 6.646, 9.317], [1.587, 4.225, 13.605], [8.58, 10.46, 9.498], [7.33, 9.361, 9.492], [6.785, 4.086, 10.171], [9.262, 3.897, 6.697], [3.867, 6.323, 8.525], [2.146, 9.049, 10.441], [5.434, 0.229, 7.953], [4.122, 8.143, 6.138], [0.316, 7.292, 10.246], [6.134, 4.733, 8.826], [9.126, 5.378, 7.338], [7.634, 10.082, 6.296], [3.843, 5.244, 7.332], [4.061, 2.52, 17.379], [5.726, 7.678, 20.898], [5.725, 10.401, 20.705], [8.628, 4.304, 14.15], [9.226, 7.677, 20.897], [7.478, 5.191, 22.66], [0.348, 7.472, 17.225], [7.451, 6.21, 18.964], [9.228, 10.4, 20.706], [0.475, 2.75, 22.71], [9.226, 3.898, 22.287], [9.21, 4.964, 18.641], [7.409, 2.206, 17.142], [3.975, 5.192, 22.66], [9.224, 2.426, 20.897], [4.237, 7.857, 16.73], [3.975, 8.0, 22.712], [7.475, 2.75, 22.715], [9.4, 10.338, 18.545], [2.456, 3.004, 14.23], [7.669, 5.958, 14.688], [9.227, 9.147, 22.288], [0.476, 7.999, 22.711], [0.477, 10.442, 22.662], [2.296, 6.784, 17.261], [2.346, 5.164, 18.498], [6.319, 8.622, 17.642], [7.487, 0.683, 18.968], [5.775, 3.603, 17.099], [9.238, 6.12, 16.948], [0.435, 6.35, 19.05], [0.475, 5.192, 22.66], [2.226, 3.897, 22.286], [7.551, 7.291, 16.56], [2.603, 3.917, 16.837], [3.987, 3.867, 18.891], [7.476, 10.44, 22.662], [3.972, 1.14, 19.09], [4.605, 1.802, 15.17], [9.228, 5.151, 20.702], [4.097, 6.364, 19.011], [2.227, 10.4, 20.705], [5.726, 5.152, 20.704], [5.726, 2.426, 20.899], [0.087, 4.02, 14.181], [5.726, 3.898, 22.287], [7.475, 6.562, 21.186], [7.783, 8.365, 14.75], [0.75, 9.2, 18.176], [0.467, 1.046, 19.127], [2.226, 2.426, 20.897], [8.97, 8.682, 17.319], [3.976, 2.75, 22.713], [3.976, 1.311, 21.188], [5.686, 5.112, 18.515], [7.476, 7.999, 22.714], [2.225, 5.151, 20.704], [2.226, 9.147, 22.288], [8.324, 3.256, 15.722], [3.746, 9.207, 18.194], [0.475, 6.562, 21.186], [5.727, 9.148, 22.288], [0.474, 1.311, 21.187], [2.225, 7.678, 20.895], [3.976, 10.441, 22.663], [5.624, 1.055, 17.206], [3.305, 7.697, 15.017], [2.212, 0.023, 18.599], [9.249, 1.122, 17.063], [7.475, 1.312, 21.188], [3.975, 6.562, 21.186], [5.605, 10.16, 18.61], [7.443, 7.149, 13.026], [7.146, 0.698, 15.33], [0.818, 2.745, 16.438], [4.069, 2.251, 13.267], [8.982, 10.144, 15.017], [4.936, 9.518, 15.59], [5.677, 6.359, 16.785], [7.657, 3.614, 12.628], [2.911, 1.677, 11.762], [2.335, 1.263, 17.04], [2.076, 5.62, 14.177]]}, "structure_after_r2SCAN": {"cell_angstrom": [10.5, 10.5, 28.0], "elements": "O Si Si O O O Si O O O O Si O Si Si O Si Si O O O Si Si O O O O O O O O O Si O O O Si Si O O O Si O O O O Si O Si O Si O O O O Si O O Si Si O O Si Si O O Si O Si O O O Hf O O Hf O O Hf O O O Hf Hf Hf O O Hf O O Hf O O Hf O O O Hf O O O O O O Hf Hf O O O O O O O O O O O Hf Hf O O O O O O Hf Hf O O Hf O O Hf Hf Hf O O O O Hf O Hf Hf Hf Sn O Bi Sn Bi O O O O O O", "tags": "11011110011110101111101110110111100101000000001100000110011111001001000012212211222112212211122211111112211121121222122111212212221122222111122111111111111", "positions_angstrom": [[1.571, 2.54, 9.566], [1.611, 7.945, 9.424], [0.545, 3.571, 8.885], [1.004, 3.802, 17.947], [10.462, 4.624, 10.05], [8.498, 3.322, 18.328], [5.946, 0.355, 15.059], [4.433, 6.752, 5.298], [5.133, 9.379, 5.794], [9.755, 10.414, 10.619], [4.849, 5.511, 9.518], [9.915, 6.073, 10.616], [9.26, 0.53, 13.047], [8.955, 9.348, 6.935], [5.408, 9.691, 12.14], [5.259, 4.156, 5.354], [2.463, 7.038, 14.117], [10.433, 0.464, 11.973], [2.127, 7.596, 12.629], [5.352, -0.08, 10.678], [1.172, 7.448, 15.038], [8.358, 6.497, 8.189], [2.367, 9.046, 11.982], [6.437, 5.745, 12.159], [5.322, 3.4, 12.173], [4.256, 7.725, 7.736], [8.62, 6.478, 9.759], [9.383, 6.142, 12.189], [6.817, 6.023, 8.112], [3.843, 9.453, 12.486], [1.144, 9.997, 12.503], [5.733, 0.408, 13.232], [6.267, 0.072, 9.369], [9.848, 2.943, 7.911], [9.446, 10.3, 8.149], [6.487, 8.533, 12.294], [4.066, 5.213, 5.732], [1.928, 2.485, 11.148], [5.896, 3.523, 7.765], [5.955, 1.586, 5.839], [10.474, 4.151, 5.622], [6.244, 3.152, 6.219], [1.408, 8.662, 7.972], [2.59, 8.597, 5.731], [10.284, 9.016, 6.01], [8.441, 7.936, 7.509], [6.65, 4.194, 11.72], [2.117, 3.989, 11.758], [6.064, 0.06, 6.453], [7.864, 3.404, 6.032], [1.165, 8.214, 6.439], [2.559, 4.74, 5.285], [1.379, 4.453, 7.788], [7.496, 1.2, 9.503], [0.551, 1.934, 11.812], [1.242, 4.994, 6.236], [0.971, 6.608, 6.268], [2.515, 6.617, 9.299], [2.009, 4.15, 13.364], [8.615, 10.478, 9.501], [7.391, 9.354, 9.484], [6.894, 4.1, 10.108], [9.262, 3.897, 6.697], [3.867, 6.323, 8.525], [2.321, 9.044, 10.37], [5.434, 0.229, 7.953], [4.122, 8.143, 6.138], [0.36, 7.352, 10.262], [6.134, 4.733, 8.826], [9.126, 5.378, 7.338], [7.634, 10.082, 6.296], [3.843, 5.244, 7.332], [4.558, 2.409, 17.137], [6.266, 7.532, 20.639], [6.264, 10.255, 20.446], [9.031, 4.253, 13.924], [9.765, 7.532, 20.638], [8.017, 5.046, 22.4], [0.855, 7.33, 16.983], [7.979, 6.053, 18.654], [9.768, 10.255, 20.446], [1.014, 2.605, 22.45], [9.765, 3.753, 22.027], [9.777, 4.79, 18.381], [7.942, 2.066, 16.874], [4.514, 5.046, 22.4], [9.763, 2.281, 20.638], [4.712, 7.725, 16.513], [4.514, 7.854, 22.452], [8.015, 2.604, 22.456], [9.93, 10.19, 18.285], [2.718, 2.813, 14.001], [8.015, 5.805, 14.621], [9.766, 9.002, 22.029], [1.016, 7.854, 22.452], [1.016, 10.296, 22.403], [2.827, 6.663, 17.039], [2.848, 5.03, 18.239], [6.815, 8.469, 17.443], [8.002, 0.541, 18.686], [6.323, 3.444, 16.931], [9.785, 5.945, 16.702], [0.971, 6.213, 18.8], [1.014, 5.046, 22.4], [2.766, 3.752, 22.027], [8.039, 7.086, 16.438], [3.129, 3.806, 16.557], [4.478, 3.757, 18.65], [8.015, 10.295, 22.403], [4.499, 1.025, 18.831], [4.989, 1.758, 15.015], [9.767, 5.006, 20.443], [4.609, 6.244, 18.792], [2.766, 10.255, 20.446], [6.266, 5.006, 20.444], [6.266, 2.281, 20.64], [0.514, 4.133, 13.963], [6.266, 3.752, 22.027], [8.015, 6.417, 20.927], [8.108, 8.229, 14.619], [1.282, 9.103, 17.84], [0.984, 0.905, 18.875], [2.766, 2.28, 20.638], [9.475, 8.496, 17.144], [4.515, 2.605, 22.453], [4.515, 1.166, 20.928], [6.17, 4.993, 18.278], [8.016, 7.854, 22.454], [2.764, 5.006, 20.444], [2.766, 9.002, 22.028], [8.856, 3.123, 15.476], [4.25, 9.073, 17.999], [1.014, 6.416, 20.926], [6.266, 9.002, 22.029], [1.014, 1.166, 20.927], [2.765, 7.532, 20.636], [4.515, 10.296, 22.404], [6.09, 0.901, 16.908], [3.821, 7.563, 14.771], [2.73, -0.098, 18.34], [9.768, 0.912, 16.754], [8.014, 1.166, 20.929], [4.515, 6.417, 20.926], [6.11, 10.021, 18.356], [7.608, 7.037, 12.996], [7.584, 0.592, 15.13], [1.351, 2.627, 16.125], [4.356, 2.033, 13.093], [9.384, 9.987, 14.819], [5.346, 9.432, 15.454], [6.123, 6.212, 16.579], [7.943, 3.557, 12.48], [3.193, 1.567, 11.535], [2.83, 1.154, 16.79], [2.717, 5.457, 13.914]]}, "run_times": ["melt and quench of 2 cells with the learned potential PET-MAD, 64 runs (155 atoms): 1,879 to 5,284 s each on 4 vCPUs (AMD EPYC, Intel Xeon).", "r²SCAN relaxation, 128 runs (155 atoms): 81 to 1,087 s each on 16 vCPUs (AMD EPYC, Intel Xeon).", "HSE06 single point, 4 runs (155 atoms): 502 to 830 s each on 16 vCPUs (AMD EPYC, Intel Xeon)."]}